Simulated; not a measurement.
{"formula": "Fe3Si2O8", "space_group": "P2_1/c", "property": "magnetocrystalline anisotropy and orbital moments", "method": {"name": "r²SCAN with spin–orbit coupling, by second variation with a local stand-in for r²SCAN's exchange–correlation kernel in the spins' response", "program": "dft", "known_error": "On insulators with first-row d³ or high-spin d⁵ ions in our tests, it missed the measured anisotropy by up to 0.35 meV per magnetic atom."}, "notes": ["These values belong to the calculated collinear order, which may well not be the real one, and another order would have others.", "Orbital moments are means over a site's atoms, within atomic spheres, in second variation, and positive where parallel to the atom's spin.", "None of the insulators with first-row d³ or high-spin d⁵ ions that we set against measurement had a measured anisotropy over 0.3 meV per magnetic atom. Where the calculated one was larger, PBE and r²SCAN have differed by as much as a factor of two or three.", "The finest k-mesh has 512 points, with 159 empty bands and a smearing of 0.05 eV.", "The anisotropy is for 0 K, and includes the dipolar energy. We haven't tested the orbital moments against measurements.", "The remaining notes are on the crystal's structure and ground state.", "In our tests on oxides, the gap in r²SCAN with a U missed measured ones by 0.5 eV on average, and was about as often too wide as too narrow.", "r²SCAN+U can choose the wrong magnetic order, or give one to a crystal that really has none."], "structure": {"cell": {"a": 5.808, "b": 4.834, "c": 10.199, "beta": 91.19}, "sites": [["Fe", "2a", 0, 0, 0], ["Fe", "4e", 0.2599, 0.0015, 0.7267], ["Si", "4e", 0.249, 0.5561, 0.9035], ["O", "4e", 0.0296, 0.7216, 0.8296], ["O", "4e", 0.2357, 0.2241, 0.8938], ["O", "4e", 0.2408, 0.6695, 0.0531], ["O", "4e", 0.4556, 0.695, 0.8183]], "relaxed_in": "r²SCAN+U (U = 2.5 eV on Fe)", "starting_structure": "a calculated one from the Materials Project"}, "values": {"anisotropy_constant_MJ_per_m3": 1.24, "anisotropy_energy_meV_per_magnetic_atom": 0.37, "easy_axis": "[1 0 −0.42]", "hard_axis": "b", "direction_is_clear_of_the_known_error": true, "orbital_moments_μB": {"spins along [1 0 −0.42]": {"Fe1": 0.055, "Fe2": 0.026}, "spins along [403]": {"Fe1": 0.022, "Fe2": 0.022}}}, "ground_state": {"method": "r²SCAN+U", "program": "dft", "energy_above_hull_meV_per_atom": 44, "magnetic_order": "antiferromagnetic"}, "notes_on_the_results": {"notes": ["In the calculated order, spins are parallel out to 3.20 Å, and opposed in all of the Fe1–Fe2 pairs at 3.65 Å and in all of the Fe2–Fe2 pairs at 3.71 Å. An element's sites are numbered as they come in the structure. The real crystal's pattern can be another.", "Spin–orbit coupling is added to the collinear state by second variation. In r²SCAN the spin moments within atomic spheres are Fe1 ±3.56, Fe2 ±3.83, O2 ±0.12, O3 ±0.04 μB. This calculation leaves out the U, so its moments and gap differ from the ground state's. Without spin–orbit coupling, and on a rough k-mesh, the gap is about 0.2 eV.", "The easiest direction is [1 0 −0.42]. Spins along [403] cost 0.370 meV per magnetic atom more, and along b, the hardest, 0.407. The barrier between the first two is K = 1.24 MJ/m³.", "In meV per magnetic atom, the energy along [403] less that along [1 0 −0.42] is made of +0.312 from spin–orbit coupling in second variation and +0.058 from the dipolar fields of every atom's moment, an anion's too (without a sample's shape). Half the change in each element's spin–orbit energy is Fe +0.306, Si +0.000, O +0.002. That splits what two elements cause together equally between them, and would add up to the first part if second order were exact."]}, "run_times": {"this_property": ["r²SCAN single point with force-theorem magnetic anisotropy, 3 runs (26 atoms, spin-polarised): from 45 s (32 k-points) to 5.0 min (64 k-points, 512-point k-mesh for the non-self-consistent bands) on 16 vCPUs (AMD EPYC), summing to 7.8 min.", "pymatgen, Ewald sums of magnetic dipoles: 2 s on 4 vCPUs (AMD EPYC).", "Together these used 2.1 vCPU-hours."]}}